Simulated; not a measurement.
{"formula": "SrMg2Bi2", "space_group": "P-3m1", "property": "self-trapping of a carrier as a small polaron", "of": {"carrier": "hole"}, "method": {"name": "r²SCAN+rVV10 supercell at one k-point, searched from several distortions in PBEsol, with the carrier's self-interaction avoided by taking its energy from an orbital of the distorted, neutral cell and its forces from a run with a twentieth of it", "program": "VASP 6.6.1, with our DFT code for the permittivities", "known_error": "In 34 cases in oxides and halides, of which only three were free holes, it agreed with measurement on whether a carrier traps itself."}, "notes": ["A starting distortion around a single atom was calculated for Bi, and for no other element.", "The values leave out spin–orbit coupling.", "The remaining notes are on the crystal's structure and ground state.", "The ground state's two gaps alone don't show whether spin–orbit coupling has inverted the bands.", "Without spin–orbit coupling, the gap in r²SCAN+rVV10 of a compound of Pb, Bi or Po can be far wider than the real one, as it is in PbTe and Bi₂Te₃.", "With spin–orbit coupling a gap in r²SCAN+rVV10 is usually too narrow, unless the bands are inverted, so it needn't be nearer the real one than the gap without."], "structure": {"cell": {"a": 4.798, "c": 7.936}, "sites": [["Sr", "1a", 0, 0, 0], ["Mg", "2d", "1/3", "2/3", 0.3742], ["Bi", "2d", "1/3", "2/3", 0.7467]], "relaxed_in": "r²SCAN+rVV10", "starting_structure": "a calculated one from the Materials Project"}, "values": {"trapping_energy_eV": 0.0}, "ground_state": {"method": "r²SCAN+rVV10", "program": "our DFT code", "energy_above_hull_meV_per_atom": 0, "magnetic_order": "none"}, "notes_on_the_results": {"notes": ["The supercell has 50 atoms, and its images lie 11.5 Å apart. In that cell, at one mean-value k-point, away from Γ, VASP relaxed one starting distortion with PBEsol, in which it never bound the hole, and then that one with r²SCAN+rVV10. In r²SCAN+rVV10, at that k-point, the undistorted cell's highest filled orbital is 93% on Bi, counting only what lies within spheres about the atoms.", "No self-trapped hole was found. From the likeliest starting structure it spread too far to count as localised in both functionals, even when the forces that it exerts on the atoms were artificially increased. So the trapping energy is given as 0. A large polaron, wider than the cell, isn't ruled out."]}, "run_times": {"this_property": ["Our DFT code, r²SCAN single point, 2 runs (5 atoms): 4 s (75 k-points) and 8 s (288 k-points) on 4 vCPUs (AMD EPYC).", "Our DFT code, r²SCAN single point with band energies, 2 runs (5 atoms, 75 k-points): 6 s (bands at 19 k-points) and 8 s (bands at 68 k-points) on 4 vCPUs (AMD EPYC).", "Our DFT code, r²SCAN DFPT Γ-point phonons, permittivity and Born charges with their ground state (5 atoms, 196 k-points, 847-point k-mesh for the density and further k-points of its own for the field's response): 48 s on 16 vCPUs (AMD EPYC)."]}}